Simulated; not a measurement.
{"formula": "KSmP2S6", "space_group": "P2_1", "property": "relaxed structure and formation energy", "method": {"name": "r²SCAN", "program": "our DFT code", "known_error": "On compounds of trivalent lanthanides with 4f in the core in our tests, it missed measured volumes by 1.5% and five formation enthalpies by 0.1 eV per atom on average. Its competing phases and elements may have used any of our builds. Put on one zero, their energies agreed within 0.13 meV per atom in nine of ten, but about one magnetic run in fifty ended in another state."}, "notes": ["The hull is built from a list of measured and predicted phases of these elements, in the same method. Most of those were relaxed by a learned potential and then loosely by DFT, which in a few left the potential's cell as it was.", "A label such as P1 counts that element's sites, in the structure's order.", "The formation energy is relative to bcc K, rhombohedral Sm, black P (measured enthalpies usually start from red P or else from white P, which lies higher) and orthorhombic S₈.", "Our list of phases has no other structure of this formula, so none was compared.", "Sm is calculated as trivalent, with its 4f electrons held in the core, so their moment and levels are left out. Its PAW file is pslibrary's, regenerated with an added f projector that was set by agreement with VASP.", "Holding 4f in the core leaves false steps in formation energy from one lanthanide to the next. The energy above the hull mostly cancels these steps. A frozen 4f shell overstates the lanthanides' contraction. In our r²SCAN tests against measured cells, insulators' volumes were typically 2% too large with Pr or Nd and 1 to 2% too small with Dy to Tm, against 0.5% too large with Y, La or Lu. Sm's empty 4f level may really lie below the conduction band, and narrow the gap.", "The gap in r²SCAN is usually too narrow, unless a real 4f level lies inside it."], "values": {"formation_energy_eV_per_atom": -1.151, "energy_above_hull_meV_per_atom": 0, "band_gap_eV": 2.92, "gap_is_direct": false, "least_direct_gap_eV": 2.95, "density_g_per_cm3": 3.01, "volume_Å3_per_atom": 24.44, "magnetic_order_without_4f_moments": "none", "dimensions_of_bonding": 3, "is_polar": true, "nearest_neighbours_Å": {"P–S": 1.97, "Sm–S": 2.91, "K–S": 3.2}, "neighbours": {"K": "9 S at 3.20 to 3.81 Å [1 more S at 4.41 Å]", "Sm": "8 S at 2.91 to 3.01 Å [1 more S at 3.91 Å]", "P1 and P2": "3 S at 1.97 to 2.06 Å and 1 P at 2.23 Å", "S1 and S2": "1 P at 2.00 to 2.01 Å, 1 Sm at 2.93 to 2.95 Å and 2 K at 3.26 to 3.52 Å", "S3": "1 P at 2.05 Å and 2 Sm at 2.91 and 2.96 Å", "S4": "1 P at 1.97 Å and 3 K (1 at 3.20, 1 at 3.27 and 1 at 3.47 Å)", "S5 and S6": "1 P at 2.05 to 2.06 Å, 2 Sm at 2.91 to 3.01 Å and 1 K at 3.62 to 3.81 Å"}, "shortest_distances_of_other_pairs_Å": {"K–P": 3.76}, "lowest_mixture_of_other_formulas": [{"formula": "K2SmP2S7", "space_group": "C2", "share_of_atoms": 0.4, "formation_energy_eV_per_atom": -1.207, "structure_is_from": "the Materials Project"}, {"formula": "KSmP2S7", "space_group": "P2_1/c", "share_of_atoms": 0.367, "formation_energy_eV_per_atom": -1.074, "structure_is_from": "the Materials Project"}, {"formula": "SmPS4", "space_group": "I4_1/acd", "share_of_atoms": 0.2, "formation_energy_eV_per_atom": -1.251, "structure_is_from": "the Materials Project"}, {"formula": "P", "share_of_atoms": 0.033}], "energy_above_that_mixture_meV_per_atom": -24}, "structure": {"cell": {"a": 6.544, "b": 7.438, "c": 10.055, "beta": 92.9}, "sites": [["K", "2a", 0.1908, 0, 0.5008], ["Sm", "2a", 0.2866, 0.2254, 0.9972], ["P", "2a", 0.1729, 0.714, 0.8298], ["P", "2a", 0.3002, 0.4917, 0.7098], ["S", "2a", 0.0953, 0.2999, 0.2512], ["S", "2a", 0.0974, 0.2919, 0.7318], ["S", "2a", 0.1344, 0.5992, 0.0124], ["S", "2a", 0.3322, 0.5789, 0.5268], ["S", "2a", 0.3986, 0.9059, 0.8344], ["S", "2a", 0.4445, 0.923, 0.1728]], "relaxed_in": "r²SCAN", "before_relaxation": {"source": "a calculated one from the Open Quantum Materials Database", "space_group": "P2_1", "cell": {"a": 6.556, "b": 7.434, "c": 10.016, "beta": 92.63}, "sites": [["K", "2a", 0.1928, 0, 0.4999], ["Sm", "2a", 0.2863, 0.2236, 0.9972], ["P", "2a", 0.1754, 0.7138, 0.8298], ["P", "2a", 0.3008, 0.4888, 0.708], ["S", "2a", 0.0939, 0.301, 0.2509], ["S", "2a", 0.0959, 0.2897, 0.7323], ["S", "2a", 0.1361, 0.5981, 0.0139], ["S", "2a", 0.3308, 0.5744, 0.5225], ["S", "2a", 0.4026, 0.9055, 0.8331], ["S", "2a", 0.4434, 0.9201, 0.1742]]}}, "notes_on_the_results": {"notes": ["DFT reaches this structure both by itself and after a learned potential has taken the relaxation's first steps. No distortion of lower symmetry was looked for, except any that an order of spins or orbitals brings, so the crystal may be unstable against one.", "Through its 8 S, Sm shares edges with 2 Sm and 2 P, and corners with 2 Sm and 4 P. Through its 3 S, P1 shares an edge with 1 Sm, and corners with 3 Sm. Through its 3 S, P2 shares an edge with 1 Sm, and a corner with 1 Sm. That count leaves out K.", "The relaxed crystal is itself among the listed phases, one from OQMD.", "No moments survive from a start with parallel spins.", "The band gap is indirect, from the zone-boundary point k = (0.5, 0, 0) to Γ. The least direct gap lies at the zone-boundary point k = (0, 0, 0.5). Here k is in the reciprocal axes of the conventional cell."]}, "run_times": {"relaxation_and_ground_state": ["The learned potential PET-OMat, first guess at the structure, which DFT may not use (20 atoms): 12 s on 4 vCPUs (AMD EPYC).", "Our DFT code, r²SCAN single point, 2 runs (20 atoms, 24 k-points, spin-polarised): 30 to 31 s each on 4 vCPUs (AMD EPYC).", "Our DFT code, r²SCAN single point (20 atoms, 90 k-points): 17 s on 16 vCPUs (AMD EPYC).", "Our DFT code, r²SCAN relaxation, 2 runs (20 atoms): 13 s (12 k-points, 5 steps) and 16 s (24 k-points, 6 steps) on 16 vCPUs (AMD EPYC).", "Our DFT code, r²SCAN single point with band energies, 2 runs (20 atoms, 24 k-points): 17 s (bands at 45 k-points) and 23 s (bands at 74 k-points) on 16 vCPUs (AMD EPYC).", "Together these used 28 vCPU-minutes."]}}